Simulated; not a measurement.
{"formula": "Y5Si4", "space_group": "P2_1/c", "property": "relaxed structure and formation energy", "method": {"name": "r²SCAN", "program": "dft", "known_error": "On alloys and other crystals with few anions or none in our tests, it missed measured formation enthalpies by 0.05 eV per atom and volumes by 1.5% on average."}, "notes": ["A learned potential took the relaxation's first steps, and DFT finished it. No distortion of lower symmetry was looked for, except any that an order of spins or orbitals brings, so the crystal may be unstable against one.", "The hull is built from a list of measured and predicted phases of these elements, in the same method. Most of those were relaxed by a learned potential and then loosely by DFT, which in a few left the potential's cell as it was.", "In our tests the cohesive energies of 22 transition metals missed by 0.4 eV per atom on average, and a compound carries its elements' errors in proportion.", "The states at the Fermi level are averaged over about 0.1 eV.", "A label such as Y1 counts that element's sites, in the structure's order.", "The formation energy is relative to hcp Y (ferromagnetic in r²SCAN, unlike the real metal; the moments lower it by about 40 meV per atom) and diamond Si."], "caution": "Some of these results are doubtful; see the notes after them.", "values": {"formation_energy_eV_per_atom": -0.837, "energy_above_hull_meV_per_atom": 11, "cohesive_energy_eV_per_atom": 5.2, "band_gap_eV": 0.0, "states_at_fermi_level_per_eV_per_atom": 0.44, "unenhanced_sommerfeld_coefficient_mJ_per_K2_per_mol_of_atoms": 1.04, "density_g_per_cm3": 4.37, "volume_Å3_per_atom": 23.52, "magnetic_order": "ferromagnetic", "kind_of_order_is_decided_in_this_method": true, "net_moment_μB_per_formula_unit": 0.41, "dimensions_of_bonding": 3, "is_polar": false, "nearest_neighbours_Å": {"Si–Si": 2.43, "Y–Si": 2.85}, "neighbours": {"Y1": "7 Si (6 at 2.95 to 3.19 and 1 at 3.58 Å) and 3 Y (1 at 3.44, 1 at 3.51 and 1 at 3.52 Å)", "Y2": "6 Si at 2.85 to 3.06 Å and 3 Y (1 at 3.39, 1 at 3.45 and 1 at 3.51 Å)", "Y3": "6 Si at 2.95 to 3.18 Å and 8 Y at 3.39 to 3.58 Å", "Y4": "6 Si at 2.86 to 3.02 Å and 10 Y at 3.41 to 4.06 Å", "Y5": "7 Si (6 at 3.02 to 3.14 and 1 at 3.88 Å) and 9 Y at 3.54 to 4.06 Å", "Si1": "8 Y (7 at 2.85 to 3.19 and 1 at 3.58 Å) and 1 Si at 3.56 Å", "Si2 and Si3": "1 Si at 2.57 Å and 8 Y at 2.91 to 3.18 Å", "Si4": "1 Si at 2.43 Å and 8 Y (7 at 2.86 to 3.14 and 1 at 3.88 Å)"}, "lowest_mixture_of_other_formulas": [{"formula": "YSi", "space_group": "Cmcm", "share_of_atoms": 0.556, "formation_energy_eV_per_atom": -0.9, "structure_is_from": "the Materials Project"}, {"formula": "Y5Si3", "space_group": "P6_3/mcm", "share_of_atoms": 0.444, "formation_energy_eV_per_atom": -0.784, "structure_is_from": "the Materials Project"}], "energy_above_that_mixture_meV_per_atom": 11}, "measured": ["Measured on Y5Si4 (phase not stated): density 4.51 g/cm³ (X-ray)."], "structure": {"cell": {"a": 14.674, "b": 7.678, "c": 7.536, "beta": 94.36}, "sites": [["Y", "4e", 0.1017, 0.1791, 0.4893], ["Y", "4e", 0.1181, 0.6631, 0.6392], ["Y", "4e", 0.2461, 0.0036, 0.8241], ["Y", "4e", 0.3786, 0.6782, 0.6735], ["Y", "4e", 0.3984, 0.1841, 0.5244], ["Si", "4e", 0.0438, 0.5318, 0.2883], ["Si", "4e", 0.2522, 0.1283, 0.2108], ["Si", "4e", 0.2519, 0.6088, 0.9511], ["Si", "4e", 0.4583, 0.5265, 0.3572]], "relaxed_in": "r²SCAN", "before_relaxation": {"source": "a calculated one from the Materials Project", "space_group": "P2_1/c", "cell": {"a": 14.67, "b": 7.677, "c": 7.53, "beta": 94.27}, "sites": [["Y", "4e", 0.1014, 0.1796, 0.4917], ["Y", "4e", 0.1184, 0.6628, 0.6414], ["Y", "4e", 0.2461, 0.0038, 0.8257], ["Y", "4e", 0.3788, 0.678, 0.6749], ["Y", "4e", 0.3986, 0.1837, 0.5251], ["Si", "4e", 0.0436, 0.5332, 0.2901], ["Si", "4e", 0.252, 0.1285, 0.2126], ["Si", "4e", 0.2519, 0.6088, 0.9532], ["Si", "4e", 0.4582, 0.5263, 0.3577]]}}, "notes_on_the_results": {"notes": ["Another structure of this formula, one from the Materials Project in space group Pnma, lies 1 meV per atom above the crystal, which counts as a tie, and has nearly the same volume.", "The relaxed crystal is itself among the listed phases, one from the Materials Project, and the Materials Project or the COD lists a sample in its space group.", "DFT often gives a metal weak moments that the real one lacks, so this one's may not be real."]}, "run_times": {"relaxation_and_ground_state": ["The learned potential PET-MAD, first guess at the structure, which DFT may not use (36 atoms): 14 s on 4 vCPUs (Intel Xeon).", "r²SCAN single point, 14 runs: from 13 s (36 atoms, 48 k-points, light settings) to 5.2 min (36 atoms, 48 k-points, spin-polarised, light settings) on 16 vCPUs, summing to 33 min.", "r²SCAN relaxation, 3 runs (36 atoms, 48 k-points): from 91 s (5 steps) to 7.6 min (spin-polarised, 7 steps) on 16 vCPUs, summing to 16 min.", "r²SCAN single point with band energies (36 atoms, 120 k-points, bands at 114 k-points, spin-polarised): 5.1 min on 16 vCPUs (AMD EPYC).", "Together these used 14 vCPU-hours."]}}